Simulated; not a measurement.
{"step": "Al(CH3)2* + MoO2F2* → Al(CH3)2F* + MoO2F*", "face": "Mo(110)", "about": "Part of a network of reactions for the thermal atomic layer deposition of Mo on itself. The slab was cut from the crystal at rev-vdW-DF2's lattice (a = 3.149 Å), and is 6.7 Å thick, with its lowest 50% of atoms held. In rev-vdW-DF2's tests of this slab with Cl, CO and an adatom, a finer k-mesh than the energies' moved an energy of adsorption by up to 0.03 eV (1.5%), a wider cell (where the site was the same) by 0.02 eV (0.8%), and more held layers by 0.02 eV (0.9%), where the percentages are of those energies' mean size. ", "method": "Plane-wave PAW DFT in our DFT code. rev-vdW-DF2 made the structures and vibrations, from starts that learned potentials proposed, and r²SCAN+rVV10, optB88-vdW and RPBE are single points on those structures. optB88-vdW is close kin to rev-vdW-DF2, so their agreement shows little, and RPBE has no dispersion, so it binds large fragments too weakly. A star marks what is adsorbed. Each fragment is alone in its cell on a clean face, where a film that grows is crowded and rough. Energies are electronic, with no zero-point energy unless they say so. The slab is Mo64, with its lowest 32 atoms held, in a cell of 1.12 nm² by 25 Å, with a dipole correction. Its k-mesh is 2×2 shifted for structures and 3×3 for energies, which are extrapolated from a Gaussian smearing of 0.2 eV. Each energy had a search for lower electronic states. rev-vdW-DF2's also tested for a magnet, and the other methods have spin only where it found one. Wavenumbers are with the slab held still, so by the reduced mass the stretch of a bond to one of its atoms is too low, by up to about half where that atom is much the lighter. Reactants and products are each at their lowest found, and apart, from runs that aren't among those timed here. For a metal complex that any cycle doses, a whole silane, H2, O2, O3 and N2O, that is only among the forms in which it lands from the gas. Atoms count as bonded within 1.22 times the sum of their covalent radii plus 0.1 Å, and hollows of different stacking aren't told apart.", "search": "The learned potential PET-MAD began 18 scans and 40 guesses with the bonds half made, and refined the lowest, which it also tried at 24 other places. Another learned potential climbed from 32 copies of the lowest tops. DFT tried 3 of the lowest paths, and a lower one may exist. Moves between sites and conformers are taken to be faster than the step. One calculator jumped between all these structures, which is the likely cause of any warning on its trajectory's energy.", "known_errors": ["Against 15 barriers of small molecules on Ru, Rh, Ir and NiAl, derived from measurements (three are those of functionals that match molecular beams, one of them RPBE), the mean absolute error was 0.41 eV (46% of the mean size) in rev-vdW-DF2, 0.50 (55%) in r²SCAN+rVV10, 0.35 (39%) in optB88-vdW and 0.16 (18%) in RPBE. On average rev-vdW-DF2 put the 7 from the gas 0.56 eV (77%) too low, the 5 splittings on the surface 0.29 eV (31%) too low and the 3 recombinations 0.28 eV (22%) too high. In rev-vdW-DF2, 29 differences between them of over 0.2 eV (0.87 on average) were 58% off, and 86% had the right sign. So rev-vdW-DF2 missed our pass mark (0.2 eV and 25%, with differences under 50% off and 85% right in sign). RPBE met it. Trends between faces are barely tested. No measured case had a halogen, a precursor or a large ligand, or was on Mo or a silicide.", "In all 26 whole reactions that were checked against tabulated enthalpies (of metal halides, carbonyls and RuO₄), all four methods put the way from the gaseous precursor to the film too far uphill, by a mean 1.6 to 1.9 eV a molecule (47% to 57% of the mean size). Their spread doesn't show this error, and how it's shared among the steps is unknown.", "A random 162 steps were searched again on PET-MAD alone, about three times as hard and from another seed. In rev-vdW-DF2 its top was over 0.1 eV lower (about 14% of a typical barrier) in 24, and that much higher in 11. Only 10 of the lower ones were converged saddles that lead to the products, and those were at most 0.5 eV lower.", "As a test of the program alone, VASP made r²SCAN+rVV10 single points on the same structures for 1099 steps of smaller fragments without spin. Its barriers differed from our DFT code's by a mean 0.004 eV (0.6% of their mean size), and by at most 0.03."], "outcome": "On the lowest proposed path DFT couldn't converge this step's saddle, so the barrier is only an estimate, which may be too high or too low. The top is no stationary point: DFT relaxed it with its reacting coordinates held where PET-MAD's path was highest, and with springs on any other bond within the adsorbate that was about to part. ", "reaction_energy_eV": {"rev-vdW-DF2": -0.66, "r²SCAN+rVV10": -0.73, "optB88-vdW": -0.7, "RPBE": -0.58, "range": "0.15 eV, 22% of their mean size (0.07 eV without RPBE)", "signs": "agree"}, "in_rev-vdW-DF2": {"apart": {"Al(CH3)2*": "Al to 4 Mo; C to 1 Mo", "MoO2F2*": "Mo to 4 Mo; O to 3 Mo (×2)", "Al(CH3)2F*": "Al to 3 Mo; C to 1 Mo; F to 1 Mo", "MoO2F*": "Mo to 4 Mo; O to 3 Mo (×2)"}, "at_the_top": {"bonds_to_the_slab_Å": {"Al1–Mo(s)": [2.67, 2.69, 2.84], "C6–Mo(s)": [2.41, 2.48], "H9–Mo(s)": [2.06], "Mo10–Mo(s)": [2.5, 2.62, 2.78, 3.36], "F11–Mo(s)": [2.15], "O13–Mo(s)": [2.08, 2.19], "O14–Mo(s)": [2.11, 2.15, 2.15]}, "own_bonds_Å": {"Al1–C2": 1.96, "Al1–C6": 2.29, "C6–H9": 1.15, "Mo10–F11": 2.4, "Mo10–F12": 1.89, "Mo10–O13": 1.95, "Mo10–O14": 2.09}, "bader_charge_e": -2.09, "bader_charges_e": {"Al1": 1.38, "C2": -0.73, "C6": -0.65, "Mo10": 1.39, "F11": -0.73, "F12": -0.64, "O13": -1.06, "O14": -1.11}, "work_function_eV": {"clean": 4.84, "with_it": 4.78}, "d_band_centre_of_the_bonded_atoms_when_clean_eV": -0.21, "largest_move_of_a_slab_atom_Å": 0.2, "wavenumbers_cm-1": "143i 24 75 78 95 103 115 125 126 145 161 169 199 232 248 249 282 351 357 360 392 407 462 519 541 607 622 633 654 758 1169 1225 1358 1391 1398 1419 2440 2788 2884 2932 3010 3018", "structure_Å": "Al1 0.00 0.00 2.20; C2 0.47 0.05 4.10; H3 0.33 1.06 4.52; H4 -0.13 -0.66 4.69; H5 1.54 -0.21 4.22; C6 -2.27 0.27 2.08; H7 -1.80 0.52 3.07; H8 -3.02 -0.49 2.37; H9 -2.89 1.23 1.98; Mo10 -2.04 5.05 2.02; F11 -0.40 3.29 2.02; F12 -2.91 4.10 3.40; O13 -2.83 6.81 1.79; O14 -0.25 5.91 1.38; Mo(s) 1.31 -0.80 -0.01; Mo(s) 0.42 1.77 0.03; Mo(s) -1.43 -0.86 0.12; Mo(s) -2.41 1.65 0.02; Mo(s) -1.52 6.93 0.03; Mo(s) -0.48 4.22 0.08; Mo(s) -4.18 6.91 0.20; Mo(s) -3.27 4.22 0.00; Mo(s) 1.23 6.79 0.10"}}, "doubts": ["Some of these results are doubtful; see the notes after them."], "notes_on_the_results": {"doubts": ["Al(CH3)2F* has a pose 0.16 eV lower in rev-vdW-DF2 that counts as broken, though its Al–C distance is only 2.73 Å, so its energy depends on where a bond is taken to end."]}, "run_times": ["a search for a fragment's poses with the learned potential PET-MAD (73 atoms): 312 s on 16 vCPUs (Intel Xeon).", "a search for a step's saddles with the learned potential PET-MAD (78 atoms): 1,694 s on 16 vCPUs (AMD EPYC).", "rev-vdW-DF2 search for a saddle and its ends in our DFT code, with the learned potential PET-MAD choosing the steps (78 atoms): 2,483 s on 16 vCPUs (Intel Xeon).", "rev-vdW-DF2 relaxation of a slab in our DFT code (64 atoms): 29 s on 16 vCPUs (AMD EPYC).", "rev-vdW-DF2 single point on a slab in our DFT code, with a search for lower electronic states, 3 runs (64 to 78 atoms): 20 to 335 s each on 16 vCPUs (AMD EPYC).", "r²SCAN+rVV10 single point on a slab in our DFT code, with a search for lower electronic states, 2 runs (64 to 78 atoms): 166 to 198 s each on 16 vCPUs (AMD EPYC).", "optB88-vdW single point on a slab in our DFT code, with a search for lower electronic states, 2 runs (64 to 78 atoms): 41 to 114 s each on 16 vCPUs (AMD EPYC, Intel Xeon).", "RPBE single point on a slab in our DFT code, with a search for lower electronic states, 2 runs (64 to 78 atoms): 45 to 170 s each on 16 vCPUs (AMD EPYC, Intel Xeon).", "searches for saddles and their ends with a learned potential, and not DFT (78 atoms): 82 s on one shared H100.", "rev-vdW-DF2 force constants of an adsorbate by finite differences in our DFT code, 3 runs (78 atoms): 568 to 765 s each on 16 vCPUs (AMD EPYC, Intel Xeon)."]}